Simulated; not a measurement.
{"formula": "C12H18ClNO2", "space_group": "P2_1", "property": "relaxed structure and formation energy", "method": {"name": "r²SCAN+rVV10", "program": "dft", "known_error": "On molecular and organic crystals with hydrogen in our tests, none with a Hubbard U, it put 14 formation energies 0.1 eV per atom below their measured enthalpies, and made volumes 5% too small, on average. Its competing phases and elements may have used any of our builds. Put on one zero, their energies agreed within 0.13 meV per atom in nine of ten, but about one magnetic run in fifty ended in another state."}, "notes": ["The hull is built from a list of measured and predicted phases of these elements, in the same method. Most of those were relaxed by a learned potential and then loosely by DFT, which in a few left the potential's cell as it was.", "The formation energy leaves out zero-point energy, which matters with so much hydrogen, and in our tests those of compounds rich in N–H bonds lay 0.06 to 0.19 eV per atom below their measured enthalpies.", "The cohesive energy is relative to free atoms, and not to free molecules.", "An organic compound can lie far above the hull and still keep, since its bonds change only over high barriers.", "The groups are judged by their atoms' distances, and leave out bonds to metals.", "A label such as C1 counts that element's sites, in the structure's order.", "The formation energy is relative to graphite, H₂ molecules, O₂ molecules, N₂ molecules and Cl₂ molecules.", "Our list of phases has no other structure of this formula, so none was compared.", "In a crystal of molecules, the gap in r²SCAN+rVV10 was typically 35 to 45% narrower than by G₀W₀ in our tests."], "caution": "Some of these results are doubtful; see the notes after them.", "values": {"formation_energy_eV_per_atom": -0.272, "energy_above_hull_meV_per_atom": 136, "cohesive_energy_eV_per_atom": 4.58, "band_gap_eV": 4.4, "gap_is_direct": false, "least_direct_gap_eV": 4.55, "density_g_per_cm3": 1.3, "volume_Å3_per_atom": 9.15, "magnetic_order": "none", "covalent_groups_of_non_metals_per_formula_unit": {"C12H18NO2": 1}, "dimensions_of_bonding": 0, "is_polar": true, "nearest_neighbours_Å": {"H–N": 1.04, "C–H": 1.08, "C–O": 1.21, "C–C": 1.39, "H–Cl": 2.09}, "neighbours": {"C1 and C2": "3 H at 1.09 Å and 1 C at 1.52 to 1.53 Å", "C3": "1 H at 1.10 Å and 3 C (1 at 1.52, 1 at 1.53 and 1 at 1.54 Å)", "C4, C5, C6, C11 and C12": "1 H at 1.08 to 1.09 Å and 2 C at 1.39 to 1.40 Å (C–C–C 120 to 121°)", "C7": "1 H at 1.09 Å, 1 N at 1.48 Å and 2 C at 1.51 and 1.54 Å", "C8": "3 C (1 at 1.39, 1 at 1.40 and 1 at 1.50 Å)", "C9": "2 H at 1.09 and 1.10 Å (109° apart), 1 O at 1.45 Å and 1 C at 1.50 Å (O–C–C 109°)", "C10": "2 O at 1.21 and 1.33 Å (125° apart) and 1 C at 1.51 Å", "H1, H2, H3, H4, H5, H6, H7, H8, H9, H10, H11, H12, H15, H16 and H17": "1 C at 1.08 to 1.10 Å", "H13, H14 and H18": "1 N at 1.04 Å, facing 1 Cl at 2.09 to 2.15 Å (N–H···Cl 158 to 165°)", "O1": "2 C at 1.33 and 1.45 Å (117° apart)", "O2": "1 C at 1.21 Å", "N": "3 H at 1.04 Å and 1 C at 1.48 Å", "Cl": "3 H (1 at 2.09, 1 at 2.13 and 1 at 2.15 Å)"}, "lowest_mixture_of_other_formulas": [{"formula": "CH4", "space_group": "I-43m", "share_of_atoms": 0.368, "formation_energy_eV_per_atom": -0.258, "structure_is_from": "the Materials Project"}, {"formula": "C", "share_of_atoms": 0.279}, {"formula": "H2O", "space_group": "R-3", "share_of_atoms": 0.176, "formation_energy_eV_per_atom": -1.067, "structure_is_from": "the Materials Project"}, {"formula": "NH4Cl", "space_group": "P-43m", "share_of_atoms": 0.176, "formation_energy_eV_per_atom": -0.706, "structure_is_from": "the Materials Project"}], "energy_above_that_mixture_meV_per_atom": 136}, "structure": {"cell": {"a": 9.416, "b": 5.472, "c": 12.491, "beta": 104.82}, "sites": [["C", "2a", 0.0222, 0, 0.2498], ["C", "2a", 0.0425, 0.3311, 0.3933], ["C", "2a", 0.1118, 0.0999, 0.3605], ["C", "2a", 0.2538, 0.0322, 0.8606], ["C", "2a", 0.2252, 0.1287, 0.956], ["C", "2a", 0.3437, 0.1572, 0.8064], ["C", "2a", 0.2746, 0.1354, 0.3607], ["C", "2a", 0.2878, 0.3512, -0.0018], ["C", "2a", 0.2587, 0.4644, 0.0995], ["C", "2a", 0.2969, 0.3448, 0.2876], ["C", "2a", 0.4054, 0.3793, 0.8479], ["C", "2a", 0.3783, 0.4746, 0.9438], ["H", "2a", 0.0702, 0.7923, 0.604], ["H", "2a", 0.0098, 0.1356, 0.1839], ["H", "2a", 0.0874, 0.4497, 0.7436], ["H", "2a", 0.0386, 0.477, 0.3327], ["H", "2a", 0.0738, 0.8382, 0.225], ["H", "2a", 0.1019, 0.4017, 0.4742], ["H", "2a", 0.1147, 0.9586, 0.4234], ["H", "2a", 0.2072, 0.8582, 0.8283], ["H", "2a", 0.1562, 0.0299, -0.0011], ["H", "2a", 0.1488, 0.5462, 0.0827], ["H", "2a", 0.3659, 0.0781, 0.7327], ["H", "2a", 0.3157, 0.9666, 0.3331], ["H", "2a", 0.3383, 0.3505, 0.5064], ["H", "2a", 0.3523, 0.0408, 0.526], ["H", "2a", 0.3395, 0.6046, 0.134], ["H", "2a", 0.4747, 0.4789, 0.8058], ["H", "2a", 0.4285, 0.6456, 0.9772], ["H", "2a", 0.4742, 0.1928, 0.4723], ["O", "2a", 0.2632, 0.275, 0.1819], ["O", "2a", 0.3347, 0.5485, 0.3208], ["N", "2a", 0.3643, 0.1853, 0.4748], ["Cl", "2a", 0.3443, 0.6873, 0.5956]], "relaxed_in": "r²SCAN+rVV10", "before_relaxation": {"source": "a measured one from the Crystallography Open Database", "space_group": "P2_1", "cell": {"a": 9.705, "b": 5.406, "c": 13.116, "beta": 96.58}, "sites": [["C", "2a", 0.044, 0, 0.2701], ["C", "2a", 0.0578, 0.3273, 0.4047], ["C", "2a", 0.1251, 0.0976, 0.3676], ["C", "2a", 0.2006, 0.0177, 0.8902], ["C", "2a", 0.2069, 0.1279, 0.9857], ["C", "2a", 0.2742, 0.1119, 0.8176], ["C", "2a", 0.2788, 0.1322, 0.3569], ["C", "2a", 0.2901, 0.3274, 0.0081], ["C", "2a", 0.3013, 0.4541, 0.111], ["C", "2a", 0.3071, 0.3398, 0.2855], ["C", "2a", 0.3548, 0.3093, 0.8388], ["C", "2a", 0.3649, 0.4242, 0.9353], ["H", "2a", 0.0375, 0.7932, 0.5876], ["H", "2a", 0.0391, 0.1254, 0.218], ["H", "2a", 0.0481, 0.4565, 0.7163], ["H", "2a", 0.0626, 0.4579, 0.3556], ["H", "2a", 0.0897, 0.8565, 0.247], ["H", "2a", 0.1055, 0.377, 0.4696], ["H", "2a", 0.1194, 0.9708, 0.4204], ["H", "2a", 0.1456, 0.8783, 0.8757], ["H", "2a", 0.1541, 0.0655, 0.0347], ["H", "2a", 0.2281, 0.576, 0.1122], ["H", "2a", 0.2686, 0.039, 0.7531], ["H", "2a", 0.3149, 0.978, 0.3309], ["H", "2a", 0.322, 0.3454, 0.487], ["H", "2a", 0.351, 0.0644, 0.5041], ["H", "2a", 0.39, 0.5376, 0.1244], ["H", "2a", 0.4053, 0.3723, 0.7886], ["H", "2a", 0.4209, 0.5624, 0.9494], ["H", "2a", 0.454, 0.1914, 0.4521], ["O", "2a", 0.2885, 0.2641, 0.1889], ["O", "2a", 0.3398, 0.544, 0.3116], ["N", "2a", 0.3571, 0.1886, 0.4586], ["Cl", "2a", 0.3354, 0.6913, 0.5848]]}}, "measured": ["The calculation began from the structure of COD 2225028 (Dutkiewicz et al., Acta Crystallographica E, 2010, doi:10.1107/S1600536810000176)."], "notes_on_the_results": {"notes": ["DFT reaches this structure both by itself and after a learned potential has taken the relaxation's first steps. No distortion of lower symmetry was looked for, except any that an order of spins or orbitals brings, so the crystal may be unstable against one.", "The crystal's relaxation moved far from the starting structure.", "Its volume ends 9% smaller than in the measured structure from which it began. The calculation leaves out thermal and zero-point expansion.", "The strongest bonds, judged by their lengths, form separate C₁₂H₁₈O₂N groups and single Cl atoms, and the shortest contact between those is H–Cl at 2.09 Å. Between atoms other than H it is N–Cl at 3.09 Å.", "No moments survive from a start with parallel spins.", "The band gap is indirect, from a point near k = (0.46, 0.46, 0.06) to Γ. The least direct gap lies at the zone-boundary point k = (0, 0, 0.5). Here k is in the reciprocal axes of the conventional cell."]}, "run_times": {"relaxation_and_ground_state": ["The learned potential PET-MAD, first guess at the structure, which DFT may not use (68 atoms): 60 s on 4 vCPUs (AMD EPYC).", "r²SCAN+rVV10 single point, 2 runs (68 atoms, 16 k-points, spin-polarised): 18 to 19 s each on 16 vCPUs (AMD EPYC).", "r²SCAN+rVV10 relaxation, 5 runs (68 atoms): from 11 s (12 k-points, 2 steps) to 90 s (16 k-points, 20 steps) on 16 vCPUs (AMD EPYC), summing to 3.1 min.", "r²SCAN+rVV10 single point with band energies, 3 runs (68 atoms, 18 k-points): from 15 s (bands at 26 k-points) to 38 s (bands at 56 k-points) on 16 vCPUs (AMD EPYC), summing to 68 s.", "Together these used 82 vCPU-minutes."]}}